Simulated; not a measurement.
{"formula": "PrAsO4", "space_group": "I4_1/a", "property": "band gap under pressure", "method": {"name": "r²SCAN, from cells of slightly less and more volume with the shape and atoms relaxed, at 0 K", "program": "our DFT code", "known_error": "In our tests of r²SCAN on nine mostly stiff crystals without moments, the gap's dE/d ln V was on average 1.0 eV from the measured one and its dE/dP 7 meV per GPa, though a soft crystal's error per GPa can be many times that; none of those tests used our PAW files with 4f in the core."}, "notes": ["With 4f held in the core, the band edges are those of the other electrons, and the real crystal may have a 4f level between them.", "The remaining notes are on the crystal's structure and ground state.", "Pr is calculated as trivalent, with its 4f electrons held in the core, so their moment and levels are left out. Its PAW file is pslibrary's, regenerated with an added f projector that was set by agreement with VASP.", "Pr's filled 4f level can really lie above the anions' bands, and narrow the gap greatly.", "The gap in r²SCAN is usually too narrow, unless a real 4f level lies inside it."], "values": {"gap_slope_with_pressure_meV_per_GPa": 41.3, "gap_slope_with_log_volume_eV": -5.98, "least_direct_gap_slope_with_log_volume_eV": -5.98, "hydrostatic_bulk_modulus_GPa": 145}, "structure": {"origin_choice": 2, "cell": {"a": 5.15, "c": 11.743}, "sites": [["Pr", "4a", 0, 0.25, 0.125], ["As", "4b", 0, 0.25, 0.625], ["O", "16f", 0.1324, 0.0049, 0.702]], "relaxed_in": "r²SCAN", "starting_structure": "a calculated one from the Materials Project"}, "ground_state": {"method": "r²SCAN", "program": "our DFT code", "energy_above_hull_meV_per_atom": 0, "band_gap_eV": 5.03, "magnetic_order_without_4f_moments": "none"}, "notes_on_the_results": {"notes": ["With 2% less and more volume (steps of 0.02 in ln V), and the shape and atoms relaxed, the pressure changes by +3.04 and −2.75 GPa, which is a bulk modulus of 145 GPa. Each 1% of volume changes a by 0.29% and c by 0.42%.", "The r²SCAN gap changes by +121 meV when squeezed and by −118 meV when stretched, so dE/d ln V is −5.98 eV and dE/dP is 41.3 meV per GPa.", "The gap stays direct, so the least direct gap has nearly the same slope."]}, "run_times": {"this_property": ["Our DFT code, r²SCAN relaxation in a fixed cell, 5 runs (12 atoms, 245 k-points): from 6 s (1 step) to 9 s (3 steps) on 16 vCPUs (AMD EPYC), summing to 38 s.", "Our DFT code, r²SCAN single point with band energies, 3 runs (12 atoms, 75 k-points, bands at 24 k-points): 10 s each on 4 vCPUs (AMD EPYC), summing to 30 s.", "Together these used 12 vCPU-minutes."]}}